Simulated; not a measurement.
{"material": "amorphous Zr₀.₉P₀.₁O₂.₀₅ on Ge", "family": "amorphous insulators on silicon, germanium and other cubic channels", "design": {"channel": "Ge", "host": "Zr", "guest": "P", "share": 0.1, "nitrogen": 0}, "what": "one periodic stack of amorphous Zr₀.₉P₀.₁O₂.₀₅ and Ge(001), with two interfaces", "formula": "Zr36Ge88O98P4", "method": "A stack is periodic, with two abrupt interfaces on Ge(001), and has no native oxide, interlayer, hydrogen or fixed charge. The insulator has just enough extra anions to take the electrons of the faces' cut bonds. The insulator was melted and quenched between the faces by the learned potential PET-MAD, with every mass set to 25 u, under restraints that keep the channel whole, its back bonds free of anions, the anions apart and the film unpolarised. Then r²SCAN relaxed it for up to about eight steps at one k-point, with the channel's inner planes held, and lined up the two sides by the potentials at their atoms. The insulator's edges are medians over 6 cells of the glass alone, which PET-MAD quenched and r²SCAN relaxed. They are from PBE0 with 1/ε∞ of exact exchange, in one snapshot of PET-MAD's zero-point and 300 K vibrations. The channel's edges are HSE06's at r²SCAN's lattice, with the valence edge raised as spin–orbit coupling raises r²SCAN's. The code is our DFT code, but for the channel's lattice and spin–orbit shift and the glass's ε∞, which are VASP's.", "check_against_measurements": {"summary": "This method failed its check, against internal photoemission from one group on 12 channels and photoemission from seven groups on silicon. Between channels, a change in the insulator's conduction edge over the channel's valence edge was 0.68 eV off (root mean square), where 0.5 was allowed and predicting no change gives 0.70. A change of insulator was 0.69 eV off for electrons, against 0.64, and 0.87 for holes, against 0.92. Without silica, both were about twice as far off as predicting no change. Against internal photoemission, the conduction edges of insulators other than silica lay 0.5 eV too low on silicon, on average, and 0.5 eV too high on germanium. Barriers for holes were 0.7 eV too high on average, and Al₂O₃'s and HfO₂'s on silicon 0.9 to 2.3 eV too high. Nine of the alloy channels weren't compared, SiGe among them. The channel's gap, which the barrier for electrons subtracts, is unchecked, as are the density, the permittivity and the bonds.", "properties": {}}, "caveats": ["The potential feels no long-range field, and it sets where the ions near the interface end up, and so the interface's dipole. Melting eight pairs again in r²SCAN moved their mean barriers by up to 0.7 eV, and the standard errors leave that out.", "A stack has a gap if r²SCAN gives it over 0.3 eV at its one k-point. The others are averaged in, and the mean is unsound if they are the majority.", "By our own rule, a cell is partly crystallised if its cations' strongest Bragg peak is over half a perfect crystal's. Glassy ones have 0.15 to 0.4 of it, and some lie between.", "The hybrid's gaps of these glasses can miss those of real films by about 2 eV either way. Silica's is 9.9 eV against a measured 8.9 (Afanas'ev and Stesmans, 2000)."], "this_stack": {"electron_barrier_ev": 2.262, "hole_barrier_ev": 2.916, "r2scan_gap_at_one_k_point_ev": 0.87}, "mean_of_all_stacks": {"electron_barrier_ev": 2.215, "hole_barrier_ev": 2.963, "percent_with_a_gap": 100.0}, "partly_crystallised": false, "strongest_bragg_peak_of_the_cations": 0.229, "mean_atom_of_the_channel_faces": {"bonds_to_insulator_anions": 2.125, "bonds_to_insulator_cations": 0.0, "bonds_along_the_face": 0.0, "share_with_under_four_bonds": 0.0}, "largest_force_left_ev_angstrom": 0.062, "quench_ps": 13.8, "structure_from_learned_potential": {"lattice_angstrom": [[11.361, 0.0, 0.0], [0.0, 11.361, 0.0], [0.0, 0.0, 31.847]], "sites_fractional": [["Ge", 0.9956, 0.9842, 0.44], ["Ge", 0.2705, 0.2853, 0.4503], ["Ge", 0.0259, 0.5236, 0.44], ["Ge", 0.2211, 0.7393, 0.4424], ["Ge", 0.528, 0.034, 0.4525], ["Ge", 0.7429, 0.2381, 0.4406], ["Ge", 0.4878, 0.4931, 0.4502], ["Ge", 0.771, 0.793, 0.4456], ["Ge", 0.1362, 0.3808, 0.3992], ["Ge", 0.3741, 0.1298, 0.4078], ["Ge", 0.1214, 0.8704, 0.3944], ["Ge", 0.3777, 0.6316, 0.4048], ["Ge", 0.6228, 0.3831, 0.4028], ["Ge", 0.8824, 0.1266, 0.3989], ["Ge", 0.6223, 0.8909, 0.4026], ["Ge", 0.8678, 0.6311, 0.4038], ["Ge", 0.006, 0.2547, 0.3569], ["Ge", 0.2544, 0.0041, 0.3585], ["Ge", 0.9934, 0.7451, 0.3551], ["Ge", 0.2593, 0.5076, 0.3565], ["Ge", 0.4984, 0.2505, 0.3592], ["Ge", 0.7523, 0.0038, 0.3561], ["Ge", 0.5026, 0.7544, 0.3594], ["Ge", 0.7495, 0.5021, 0.3581], ["Ge", 0.125, 0.125, 0.3121], ["Ge", 0.375, 0.375, 0.3121], ["Ge", 0.125, 0.625, 0.3121], ["Ge", 0.375, 0.875, 0.3121], ["Ge", 0.625, 0.125, 0.3121], ["Ge", 0.875, 0.375, 0.3121], ["Ge", 0.625, 0.625, 0.3121], ["Ge", 0.875, 0.875, 0.3121], ["Ge", 0.0, 0.0, 0.2675], ["Ge", 0.25, 0.25, 0.2675], ["Ge", 0.0, 0.5, 0.2675], ["Ge", 0.25, 0.75, 0.2675], ["Ge", 0.5, 0.0, 0.2675], ["Ge", 0.75, 0.25, 0.2675], ["Ge", 0.5, 0.5, 0.2675], ["Ge", 0.75, 0.75, 0.2675], ["Ge", 0.125, 0.375, 0.223], ["Ge", 0.375, 0.125, 0.223], ["Ge", 0.125, 0.875, 0.223], ["Ge", 0.375, 0.625, 0.223], ["Ge", 0.625, 0.375, 0.223], ["Ge", 0.875, 0.125, 0.223], ["Ge", 0.625, 0.875, 0.223], ["Ge", 0.875, 0.625, 0.223], ["Ge", 0.0, 0.25, 0.1784], ["Ge", 0.25, 0.0, 0.1784], ["Ge", 0.0, 0.75, 0.1784], ["Ge", 0.25, 0.5, 0.1784], ["Ge", 0.5, 0.25, 0.1784], ["Ge", 0.75, 0.0, 0.1784], ["Ge", 0.5, 0.75, 0.1784], ["Ge", 0.75, 0.5, 0.1784], ["Ge", 0.125, 0.125, 0.1338], ["Ge", 0.375, 0.375, 0.1338], ["Ge", 0.125, 0.625, 0.1338], ["Ge", 0.375, 0.875, 0.1338], ["Ge", 0.625, 0.125, 0.1338], ["Ge", 0.875, 0.375, 0.1338], ["Ge", 0.625, 0.625, 0.1338], ["Ge", 0.875, 0.875, 0.1338], ["Ge", 0.0102, 0.9927, 0.0877], ["Ge", 0.2409, 0.2536, 0.0866], ["Ge", 0.006, 0.4967, 0.0872], ["Ge", 0.2537, 0.7389, 0.0846], ["Ge", 0.4942, 0.0061, 0.09], ["Ge", 0.7604, 0.2397, 0.0906], ["Ge", 0.5071, 0.4915, 0.0878], ["Ge", 0.7408, 0.7562, 0.0889], ["Ge", 0.1419, 0.3907, 0.036], ["Ge", 0.3596, 0.1147, 0.0444], ["Ge", 0.1177, 0.859, 0.038], ["Ge", 0.3827, 0.6037, 0.0391], ["Ge", 0.6294, 0.3499, 0.0466], ["Ge", 0.8935, 0.127, 0.0454], ["Ge", 0.6221, 0.895, 0.0441], ["Ge", 0.8598, 0.6154, 0.0485], ["Ge", 0.984, 0.2773, 0.9969], ["Ge", 0.2725, 0.96, 0.9955], ["Ge", 0.9399, 0.7609, 0.0006], ["Ge", 0.3039, 0.4704, 0.9749], ["Ge", 0.4917, 0.234, 0.0022], ["Ge", 0.7725, 0.0034, 0.0006], ["Ge", 0.4997, 0.7638, 0.0012], ["Ge", 0.7595, 0.4692, 0.0024], ["O", 0.9878, 0.434, 0.4853], ["Zr", 0.1702, 0.9354, 0.5254], ["O", 0.6728, 0.3043, 0.914], ["O", 0.9384, 0.8189, 0.6335], ["O", 0.664, 0.5349, 0.7064], ["O", 0.2301, 0.3622, 0.9427], ["O", 0.4619, 0.7195, 0.668], ["O", 0.3655, 0.8344, 0.9775], ["Zr", 0.3646, 0.6012, 0.7562], ["O", 0.7692, 0.4548, 0.805], ["O", 0.8653, 0.3721, 0.9784], ["Zr", 0.8051, 0.51, 0.7435], ["O", 0.547, 0.5461, 0.4971], ["O", 0.4516, 0.3754, 0.9798], ["O", 0.1872, 0.7105, 0.6497], ["Zr", 0.7247, 0.7097, 0.9202], ["O", 0.8182, 0.8748, 0.5529], ["Zr", 0.4915, 0.0835, 0.7987], ["O", 0.123, 0.6275, 0.4627], ["O", 0.0375, 0.4611, 0.9039], ["O", 0.4183, 0.0689, 0.8669], ["O", 0.0196, 0.4615, 0.8011], ["O", 0.598, 0.8267, 0.5616], ["O", 0.4588, 0.3692, 0.6425], ["O", 0.0076, 0.2194, 0.9447], ["Zr", 0.4117, 0.3616, 0.8405], ["O", 0.4106, 0.5514, 0.9385], ["O", 0.313, 0.9547, 0.5602], ["O", 0.2493, 0.6107, 0.8758], ["Zr", 0.0179, 0.961, 0.664], ["O", 0.0907, 0.2278, 0.7772], ["Zr", 0.1726, 0.3906, 0.7831], ["O", 0.0825, 0.0344, 0.4811], ["O", 0.1562, 0.786, 0.9096], ["O", 0.5221, 0.658, 0.7899], ["O", 0.804, 0.0956, 0.7093], ["O", 0.6072, 0.9335, 0.8245], ["O", 0.2545, 0.5131, 0.618], ["O", 0.9261, 0.9014, 0.815], ["O", 0.8771, 0.3585, 0.7278], ["O", 0.1327, 0.0172, 0.7687], ["O", 0.36, 0.4481, 0.7878], ["O", 0.7677, 0.9018, 0.7458], ["O", 0.8284, 0.862, 0.9837], ["O", 0.4141, 0.9559, 0.6294], ["O", 0.8889, 0.8838, 0.4612], ["O", 0.1362, 0.0914, 0.566], ["O", 0.8074, 0.4716, 0.5272], ["O", 0.3087, 0.7276, 0.8043], ["Zr", 0.529, 0.5559, 0.6651], ["Zr", 0.5479, 0.1676, 0.8986], ["O", 0.7774, 0.5744, 0.8786], ["O", 0.6018, 0.7162, 0.8687], ["Zr", 0.2752, 0.0878, 0.6133], ["O", 0.1793, 0.9506, 0.6405], ["O", 0.096, 0.5262, 0.6705], ["P", 0.7168, 0.7929, 0.5434], ["O", 0.9545, 0.3159, 0.5487], ["O", 0.7012, 0.1095, 0.8728], ["Zr", 0.4907, 0.9799, 0.5665], ["Zr", 0.0639, 0.6263, 0.9219], ["O", 0.7803, 0.6771, 0.7876], ["O", 0.6428, 0.1379, 0.4624], ["Zr", 0.9182, 0.4723, 0.8502], ["O", 0.2989, 0.9655, 0.714], ["Zr", 0.9375, 0.2005, 0.7406], ["Zr", 0.0379, 0.0652, 0.8227], ["O", 0.6159, 0.0662, 0.7512], ["O", 0.0152, 0.8425, 0.713], ["O", 0.0062, 0.6463, 0.86], ["O", 0.2738, 0.7447, 0.7236], ["Zr", 0.3243, 0.7037, 0.9217], ["Zr", 0.2402, 0.8787, 0.7678], ["O", 0.0622, 0.822, 0.5485], ["Zr", 0.3318, 0.8416, 0.6669], ["O", 0.2118, 0.2811, 0.6065], ["O", 0.5749, 0.7481, 0.9528], ["P", 0.7076, 0.0049, 0.7239], ["O", 0.2022, 0.6032, 0.9621], ["O", 0.2273, 0.3476, 0.8451], ["Zr", 0.5562, 0.4383, 0.9239], ["Zr", 0.9049, 0.792, 0.766], ["O", 0.8256, 0.2806, 0.4872], ["Zr", 0.1017, 0.6668, 0.715], ["O", 0.4968, 0.9943, 0.5034], ["O", 0.3753, 0.8329, 0.8806], ["O", 0.2565, 0.8306, 0.484], ["O", 0.3851, 0.3832, 0.4649], ["O", 0.9307, 0.6291, 0.7286], ["O", 0.6564, 0.9684, 0.6812], ["Zr", 0.7431, 0.0829, 0.6392], ["O", 0.2453, 0.0209, 0.946], ["O", 0.5346, 0.4827, 0.8604], ["Zr", 0.2907, 0.3663, 0.6629], ["O", 0.3549, 0.1633, 0.7724], ["O", 0.4183, 0.1533, 0.5814], ["O", 0.6842, 0.5336, 0.9584], ["Zr", 0.2256, 0.1423, 0.7287], ["O", 0.0521, 0.1187, 0.6992], ["O", 0.9089, 0.0577, 0.6288], ["O", 0.1693, 0.9149, 0.8375], ["O", 0.1876, 0.5529, 0.753], ["O", 0.6075, 0.3483, 0.5561], ["O", 0.0563, 0.6046, 0.5968], ["Zr", 0.1544, 0.7315, 0.8423], ["P", 0.1496, 0.5874, 0.6312], ["Zr", 0.6622, 0.5889, 0.8275], ["O", 0.7625, 0.6728, 0.5617], ["O", 0.5809, 0.5555, 0.6054], ["O", 0.3954, 0.9314, 0.794], ["O", 0.6894, 0.2442, 0.6426], ["O", 0.087, 0.7533, 0.7798], ["O", 0.7833, 0.8508, 0.8935], ["Zr", 0.5529, 0.2575, 0.6037], ["O", 0.9354, 0.3001, 0.8682], ["Zr", 0.1253, 0.2571, 0.554], ["O", 0.1542, 0.1315, 0.8694], ["Zr", 0.8371, 0.1918, 0.9083], ["O", 0.4389, 0.3106, 0.9013], ["Zr", 0.9416, 0.7467, 0.5814], ["Zr", 0.4818, 0.8029, 0.8292], ["Zr", 0.7807, 0.9631, 0.848], ["O", 0.9191, 0.0614, 0.875], ["O", 0.7754, 0.0906, 0.9557], ["O", 0.3823, 0.5097, 0.7004], ["Zr", 0.1224, 0.3014, 0.8996], ["Zr", 0.2668, 0.9932, 0.8851], ["O", 0.5294, 0.237, 0.8289], ["O", 0.8883, 0.1187, 0.792], ["O", 0.2187, 0.3285, 0.7208], ["O", 0.6289, 0.0764, 0.5906], ["P", 0.8899, 0.3767, 0.5126], ["O", 0.9155, 0.6803, 0.951], ["O", 0.3031, 0.178, 0.6693], ["O", 0.5235, 0.1384, 0.9599], ["O", 0.2061, 0.268, 0.5], ["Zr", 0.6387, 0.5157, 0.5497], ["O", 0.6972, 0.7685, 0.4952]]}, "structure_after_r2scan": {"lattice_angstrom": [[11.361, 0.0, 0.0], [0.0, 11.361, 0.0], [0.0, 0.0, 31.847]], "sites_fractional": [["Ge", 0.9936, 0.9852, 0.4406], ["Ge", 0.2708, 0.2882, 0.4504], ["Ge", 0.0264, 0.5264, 0.4405], ["Ge", 0.2209, 0.7409, 0.4428], ["Ge", 0.5292, 0.0373, 0.4518], ["Ge", 0.7399, 0.2388, 0.4398], ["Ge", 0.4863, 0.4928, 0.449], ["Ge", 0.7726, 0.7943, 0.4455], ["Ge", 0.1345, 0.3821, 0.4], ["Ge", 0.3737, 0.132, 0.4085], ["Ge", 0.1212, 0.8727, 0.3952], ["Ge", 0.3769, 0.6331, 0.4051], ["Ge", 0.6217, 0.3834, 0.4024], ["Ge", 0.8814, 0.1278, 0.3996], ["Ge", 0.6235, 0.8915, 0.4031], ["Ge", 0.8674, 0.6311, 0.4047], ["Ge", 0.0056, 0.2547, 0.3566], ["Ge", 0.2548, 0.0047, 0.3581], ["Ge", 0.9938, 0.7459, 0.3553], ["Ge", 0.2585, 0.5076, 0.3565], ["Ge", 0.4979, 0.2502, 0.3586], ["Ge", 0.7529, 0.004, 0.3559], ["Ge", 0.5029, 0.7547, 0.3588], ["Ge", 0.75, 0.5023, 0.3576], ["Ge", 0.125, 0.125, 0.3121], ["Ge", 0.375, 0.375, 0.3121], ["Ge", 0.125, 0.625, 0.3121], ["Ge", 0.375, 0.875, 0.3121], ["Ge", 0.625, 0.125, 0.3121], ["Ge", 0.875, 0.375, 0.3121], ["Ge", 0.625, 0.625, 0.3121], ["Ge", 0.875, 0.875, 0.3121], ["Ge", 0.0, 0.0, 0.2675], ["Ge", 0.25, 0.25, 0.2675], ["Ge", 0.0, 0.5, 0.2675], ["Ge", 0.25, 0.75, 0.2675], ["Ge", 0.5, 0.0, 0.2675], ["Ge", 0.75, 0.25, 0.2675], ["Ge", 0.5, 0.5, 0.2675], ["Ge", 0.75, 0.75, 0.2675], ["Ge", 0.125, 0.375, 0.223], ["Ge", 0.375, 0.125, 0.223], ["Ge", 0.125, 0.875, 0.223], ["Ge", 0.375, 0.625, 0.223], ["Ge", 0.625, 0.375, 0.223], ["Ge", 0.875, 0.125, 0.223], ["Ge", 0.625, 0.875, 0.223], ["Ge", 0.875, 0.625, 0.223], ["Ge", 0.0, 0.25, 0.1784], ["Ge", 0.25, 0.0, 0.1784], ["Ge", 0.0, 0.75, 0.1784], ["Ge", 0.25, 0.5, 0.1784], ["Ge", 0.5, 0.25, 0.1784], ["Ge", 0.75, 0.0, 0.1784], ["Ge", 0.5, 0.75, 0.1784], ["Ge", 0.75, 0.5, 0.1784], ["Ge", 0.125, 0.125, 0.1338], ["Ge", 0.375, 0.375, 0.1338], ["Ge", 0.125, 0.625, 0.1338], ["Ge", 0.375, 0.875, 0.1338], ["Ge", 0.625, 0.125, 0.1338], ["Ge", 0.875, 0.375, 0.1338], ["Ge", 0.625, 0.625, 0.1338], ["Ge", 0.875, 0.875, 0.1338], ["Ge", 0.0107, 0.9927, 0.0882], ["Ge", 0.2386, 0.253, 0.0869], ["Ge", 0.0041, 0.4974, 0.0871], ["Ge", 0.2541, 0.7372, 0.0848], ["Ge", 0.4944, 0.006, 0.0904], ["Ge", 0.7583, 0.2428, 0.0912], ["Ge", 0.5051, 0.4922, 0.088], ["Ge", 0.7399, 0.7569, 0.0894], ["Ge", 0.1383, 0.3888, 0.0357], ["Ge", 0.3574, 0.1138, 0.045], ["Ge", 0.117, 0.8552, 0.0384], ["Ge", 0.3827, 0.6038, 0.0383], ["Ge", 0.625, 0.3507, 0.0466], ["Ge", 0.8933, 0.1304, 0.0476], ["Ge", 0.6221, 0.8954, 0.0444], ["Ge", 0.8541, 0.6138, 0.0484], ["Ge", 0.9788, 0.2778, 0.9977], ["Ge", 0.27, 0.9575, 0.9967], ["Ge", 0.9364, 0.7598, 0.0022], ["Ge", 0.297, 0.47, 0.977], ["Ge", 0.4864, 0.2345, 0.003], ["Ge", 0.7745, 0.0071, 0.004], ["Ge", 0.4975, 0.7647, 0.003], ["Ge", 0.7509, 0.4692, 0.0019], ["O", 0.9908, 0.4417, 0.4877], ["Zr", 0.1692, 0.9376, 0.5259], ["O", 0.6623, 0.2986, 0.9146], ["O", 0.9375, 0.8191, 0.6345], ["O", 0.6557, 0.5381, 0.7054], ["O", 0.2231, 0.3641, 0.9431], ["O", 0.4547, 0.7228, 0.6685], ["O", 0.3624, 0.8316, 0.9786], ["Zr", 0.3578, 0.6016, 0.7569], ["O", 0.7605, 0.4549, 0.8028], ["O", 0.8607, 0.3738, 0.9802], ["Zr", 0.7981, 0.5137, 0.7417], ["O", 0.5481, 0.5494, 0.4955], ["O", 0.4445, 0.3718, 0.9785], ["O", 0.1837, 0.7136, 0.6502], ["Zr", 0.7154, 0.6988, 0.9197], ["O", 0.8192, 0.8786, 0.5538], ["Zr", 0.4883, 0.0778, 0.798], ["O", 0.1223, 0.6306, 0.4634], ["O", 0.0282, 0.4594, 0.9036], ["O", 0.4066, 0.0669, 0.8682], ["O", 0.0134, 0.4606, 0.802], ["O", 0.5986, 0.8357, 0.562], ["O", 0.4525, 0.374, 0.6427], ["O", 0.0009, 0.2211, 0.9453], ["Zr", 0.4055, 0.3385, 0.8355], ["O", 0.4021, 0.5511, 0.9381], ["O", 0.3115, 0.9587, 0.5618], ["O", 0.2322, 0.6098, 0.8772], ["Zr", 0.016, 0.9626, 0.6642], ["O", 0.0847, 0.2298, 0.7773], ["Zr", 0.1665, 0.392, 0.7837], ["O", 0.0773, 0.035, 0.483], ["O", 0.1439, 0.7847, 0.9107], ["O", 0.5128, 0.6592, 0.7905], ["O", 0.7956, 0.1031, 0.7089], ["O", 0.5979, 0.9307, 0.8258], ["O", 0.2625, 0.5227, 0.6163], ["O", 0.9143, 0.9017, 0.814], ["O", 0.8739, 0.3632, 0.727], ["O", 0.1293, 0.0211, 0.7705], ["O", 0.3539, 0.4488, 0.7889], ["O", 0.7655, 0.9033, 0.7417], ["O", 0.8443, 0.8753, 0.9862], ["O", 0.4112, 0.9639, 0.6311], ["O", 0.8908, 0.8823, 0.4624], ["O", 0.1361, 0.0952, 0.567], ["O", 0.8067, 0.4745, 0.5281], ["O", 0.2991, 0.7273, 0.8059], ["Zr", 0.5212, 0.559, 0.6638], ["Zr", 0.5389, 0.1594, 0.9], ["O", 0.7647, 0.5646, 0.8775], ["O", 0.5896, 0.7076, 0.8697], ["Zr", 0.2731, 0.0935, 0.6141], ["O", 0.1783, 0.9553, 0.6421], ["O", 0.1098, 0.5213, 0.6702], ["P", 0.7164, 0.799, 0.5435], ["O", 0.9511, 0.315, 0.5481], ["O", 0.6929, 0.0952, 0.8785], ["Zr", 0.4875, 0.9863, 0.5655], ["Zr", 0.0536, 0.624, 0.9227], ["O", 0.7736, 0.6761, 0.7864], ["O", 0.6434, 0.1398, 0.4643], ["Zr", 0.9086, 0.469, 0.85], ["O", 0.2982, 0.9709, 0.7169], ["Zr", 0.9326, 0.2043, 0.7398], ["Zr", 0.0275, 0.0666, 0.8231], ["O", 0.6078, 0.0604, 0.7494], ["O", 0.018, 0.8448, 0.7135], ["O", 0.9925, 0.6457, 0.8611], ["O", 0.2684, 0.7473, 0.7245], ["Zr", 0.3107, 0.7013, 0.9234], ["Zr", 0.2303, 0.8787, 0.769], ["O", 0.0639, 0.8257, 0.552], ["Zr", 0.33, 0.8493, 0.668], ["O", 0.2059, 0.2878, 0.6073], ["O", 0.5817, 0.7491, 0.9567], ["P", 0.703, 0.0072, 0.7213], ["O", 0.1914, 0.6037, 0.9638], ["O", 0.2216, 0.3433, 0.8451], ["Zr", 0.543, 0.4331, 0.9206], ["Zr", 0.8973, 0.7919, 0.7647], ["O", 0.8269, 0.2896, 0.4847], ["Zr", 0.0984, 0.6671, 0.7145], ["O", 0.4928, 0.9993, 0.5031], ["O", 0.366, 0.8303, 0.8826], ["O", 0.2533, 0.8305, 0.4857], ["O", 0.3839, 0.386, 0.4664], ["O", 0.9261, 0.6314, 0.7263], ["O", 0.653, 0.9742, 0.6781], ["Zr", 0.7401, 0.0909, 0.6372], ["O", 0.2419, 0.0178, 0.9472], ["O", 0.5273, 0.4685, 0.8561], ["Zr", 0.2833, 0.3717, 0.6633], ["O", 0.3505, 0.1791, 0.7787], ["O", 0.4137, 0.1594, 0.5819], ["O", 0.6746, 0.5258, 0.9568], ["Zr", 0.2215, 0.1462, 0.7306], ["O", 0.0512, 0.1195, 0.7006], ["O", 0.9071, 0.062, 0.6299], ["O", 0.1574, 0.9126, 0.8386], ["O", 0.181, 0.555, 0.7539], ["O", 0.6046, 0.3537, 0.5549], ["O", 0.0558, 0.604, 0.5981], ["Zr", 0.1406, 0.7299, 0.8429], ["P", 0.1546, 0.5901, 0.6305], ["Zr", 0.6503, 0.5824, 0.8263], ["O", 0.7585, 0.6779, 0.5622], ["O", 0.5766, 0.558, 0.6045], ["O", 0.3849, 0.9314, 0.7962], ["O", 0.6854, 0.2519, 0.6421], ["O", 0.0776, 0.7518, 0.7801], ["O", 0.7794, 0.8406, 0.8947], ["Zr", 0.5488, 0.2659, 0.6029], ["O", 0.9234, 0.2982, 0.8687], ["Zr", 0.1234, 0.2603, 0.5537], ["O", 0.1429, 0.1297, 0.8709], ["Zr", 0.8283, 0.1893, 0.9096], ["O", 0.429, 0.3043, 0.8983], ["Zr", 0.9406, 0.7473, 0.582], ["Zr", 0.47, 0.8002, 0.8309], ["Zr", 0.7726, 0.9547, 0.8505], ["O", 0.9096, 0.0581, 0.8751], ["O", 0.7733, 0.0961, 0.9594], ["O", 0.3772, 0.5122, 0.7013], ["Zr", 0.1175, 0.3024, 0.9], ["Zr", 0.2555, 0.9916, 0.886], ["O", 0.5381, 0.2206, 0.8303], ["O", 0.8835, 0.1229, 0.7911], ["O", 0.2137, 0.3307, 0.7222], ["O", 0.625, 0.086, 0.5894], ["P", 0.8897, 0.381, 0.5122], ["O", 0.906, 0.6777, 0.9529], ["O", 0.2972, 0.1835, 0.6708], ["O", 0.5176, 0.1356, 0.9617], ["O", 0.2069, 0.2671, 0.5004], ["Zr", 0.6369, 0.5211, 0.5484], ["O", 0.6968, 0.7753, 0.4956]]}, "definitions": "The barrier for holes is the channel's valence edge less the insulator's, and that for electrons is the insulator's conduction edge less the channel's. By our own rule, the glass's valence edge passes over one filled level for every 20 anions, which in oxides usually puts it 0.2 to 0.7 eV under the highest, and with nitrogen can put it further. Its conduction edge passes over up to as many empty levels that are spread over fewer than ten atoms.", "run_times": ["r²SCAN and HSE06 on the channel's crystal in our DFT code (8 atoms): 44 s on 16 vCPUs (Intel Xeon).", "melt, quench and vibrations of the glass with PET-MAD, 6 runs (107 atoms): 3,050 to 3,135 s each on 4 vCPUs (AMD EPYC).", "r²SCAN relaxation of the glass in our DFT code, 6 runs (107 atoms): 244 to 1,217 s each on 16 vCPUs (AMD EPYC, Intel Xeon).", "levels of the glass in our DFT code, once with HSE06 and twice with dielectric-dependent PBE0, 6 runs (107 atoms): 232 to 484 s each on 16 vCPUs (AMD EPYC, Intel Xeon).", "melt and quench of the insulator on the channel with PET-MAD, 10 runs (226 atoms): 833 to 1,445 s each on 16 vCPUs (AMD EPYC).", "r²SCAN relaxation of the stack in our DFT code, 10 runs (226 atoms): 252 to 714 s each on 16 vCPUs (AMD EPYC, Intel Xeon)."]}